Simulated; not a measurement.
{"formula": "Rb2LiHgBr5", "space_group": "Cmc2_1", "property": "orbital make-up of the electronic states", "method": {"name": "r²SCAN+rVV10, with Löwdin's projections of the states", "program": "our DFT code", "known_error": "In our tests on 61 crystals, our DFT code and VASP agreed within 0.05 eV on a centre and 1 point on a share nine times in ten, but another choice of orbitals often changes a share by 10 to 60% of itself, and typically moves a centre by 0.1 eV, or by 0.3 for an early metal's d and 0.7 for a metal's p."}, "notes": ["Our DFT code projects the states on free atoms' orbitals, made orthogonal by Löwdin's method, and our own script averages over energy, so counts and shares are approximate.", "A shell's centre is the mean energy of the middle 80% of its filled states, over all its element's atoms, and its marks are the means around their 10% and 90% points. Its count includes its share of the bonds, so a formally empty shell has one too.", "Energies are from the valence-band top, and states are counted down to −17 eV. A shell may have gaps between its marks, so its centre is a mean and needn't be a level. Weight in a distant band can pull a mark far out, and the centre too.", "The shares of the highest filled and the lowest empty state are means over any states that are degenerate with them. Those within 0.3 eV can differ, since a flatter band nearby can outweigh that state.", "These states are calculated without spin–orbit coupling, which would split Br 4p, Hg 5d and Rb 4p.", "The remaining notes are on the crystal's structure and ground state.", "The gap of a halide in r²SCAN+rVV10 is typically 25 to 35% too narrow, by our tests."], "caution": "Some of these results are doubtful; see the notes after them.", "values": {"filled_shells": {"Rb 4p": {"electrons_per_atom": 6.0, "centre_eV": -8.93, "lower_mark_eV": -9.1, "upper_mark_eV": -8.8}, "Hg 5d": {"electrons_per_atom": 10.0, "centre_eV": -5.34, "lower_mark_eV": -5.7, "upper_mark_eV": -4.4}, "Br 4p": {"electrons_per_atom": 5.7, "centre_eV": -1.05, "lower_mark_eV": -2.6, "upper_mark_eV": -0.2}}, "shares_within_0.3_eV_of_the_valence_band_top_percent": {"Br 4p": 94, "Hg 5d": 5, "the rest": 1}, "shares_within_0.3_eV_of_the_conduction_band_bottom_percent": {"Br 4p": 34, "Hg 5d": 1, "the rest": 65}, "shares_of_the_highest_filled_state_percent": {"Br 4p": 90, "Hg 5d": 9, "the rest": 1}, "shares_of_the_lowest_empty_state_percent": {"Br 4p": 30, "Hg 5d": 1, "the rest": 69}}, "structure": {"cell": {"a": 4.449, "b": 19.137, "c": 13.49}, "sites": [["Rb", "4a", 0, 0.1124, 0], ["Rb", "4a", 0, 0.1288, 0.3843], ["Li", "4a", 0, 0.432, 0.255], ["Hg", "4a", 0, 0.209, 0.6724], ["Br", "4a", 0, 0.0667, 0.66], ["Br", "4a", 0, 0.288, 0.0349], ["Br", "4a", 0, 0.3064, 0.3219], ["Br", "4a", 0, 0.3466, 0.6903], ["Br", "4a", 0, 0.5008, 0.4071]], "relaxed_in": "r²SCAN+rVV10", "starting_structure": "a calculated one from the Alexandria database"}, "ground_state": {"method": "r²SCAN+rVV10", "program": "our DFT code", "energy_above_hull_meV_per_atom": 16, "magnetic_order": "none"}, "notes_on_the_results": {"notes": ["The highest energy at which Rb 4p holds most of the states is −8.76 eV, and the next band begins 3.05 eV above that.", "The rest of the states lies in shells that aren't named, such as most elements' outer s, or in no orbital, as between the atoms. At the conduction-band bottom it is so large that the named shells are a poor description. Most metals' empty p shells aren't projected on, so their neighbours' counts and shares take in part of that weight."]}, "run_times": {"this_property": ["Our DFT code, r²SCAN+rVV10 single point with density of states (18 atoms, 108 k-points, 845-point k-mesh for the density of states): 86 s on 16 vCPUs (AMD EPYC)."]}}